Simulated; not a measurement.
{"formula": "Zn2Ti3O8", "space_group": "C2/m", "property": "refractive index and optical absorption", "method": {"name": "r²SCAN by independent particles, moved to HSE06's gap, without excitons, local fields, phonons or spin–orbit coupling", "program": "dft", "known_error": "In our tests on 54 crystals with direct gaps over 1.2 eV, it missed the refractive index measured below the gap by 3% on average, while Abbe numbers were about a quarter too high, and absorption near the edge was often only half the measured."}, "notes": ["The onsets share the error of HSE06's gap. In our tests on 25 oxides of early transition metals to which it gave 2 to 4 eV, HSE06 missed the measured gap, mostly an edge of absorption, by 0.4 eV on average, and was usually too wide.", "The remaining notes are on the crystal's structure and ground state.", "The gap in r²SCAN is typically 20 to 30% too narrow, by our tests."], "values": {"refractive_index_at_long_wavelengths": 2.18, "electronic_permittivity": 4.77, "refractive_index_at_589_nm": 2.26, "refractive_index_at_589_nm_by_polarisation": {"nearly perpendicular to the bc plane": 2.12, "along b": 2.31, "at 8° from c": 2.34}, "birefringence_at_long_wavelengths": 0.199, "birefringence_at_589_nm": 0.223, "abbe_number": 22, "onset_of_direct_absorption_at_1_per_μm_eV": 4.31, "onset_above_band_gap_eV": 0.38, "onset_of_direct_absorption_at_10_per_μm_eV": 4.67, "direct_absorption_at_589_nm_per_μm": 0, "efficiency_of_an_ideal_solar_cell_0.5_μm_thick_by_direct_absorption_percent": 0.0}, "structure": {"cell": {"a": 10.193, "b": 5.997, "c": 5.074, "beta": 111.5}, "sites": [["Zn", "4i", 0.3157, 0, 0.846], ["Ti", "2a", 0, 0, 0], ["Ti", "4h", 0, 0.2661, 0.5], ["O", "4i", 0.1112, 0, 0.7495], ["O", "4i", 0.3898, 0, 0.2744], ["O", "8j", 0.1062, 0.2319, 0.2573]], "relaxed_in": "r²SCAN", "starting_structure": "a calculated one from the Alexandria database"}, "ground_state": {"method": "r²SCAN", "program": "dft", "energy_above_hull_meV_per_atom": 47, "magnetic_order": "none"}, "notes_on_the_results": {"notes": ["Every transition is moved up by 1.22 eV, which makes the least direct gap 4.07 eV, as in HSE06. The band gap in HSE06 is 3.93 eV, and without phonons nothing is absorbed between the two.", "The transition across r²SCAN's least direct gap, at Γ, is weak: its Kane energy 2|p|²/m is 0.09 eV, as a mean over polarisations. The first transition at that point whose mean Kane energy is 1 eV or more lies 1.09 eV higher.", "Some polarisation reaches 1 per μm at 4.22 eV, and at 4.41 eV all of them do, a spread of 0.19 eV. The first polarisation lies at 47° from c and the last along b, 90° apart.", "Up to 11 eV, the mean ε₂, smoothed, has peaks of 7.9 at 5.6 eV and 6.5 at 9.0 eV.", "The remaining notes are on the crystal's structure and ground state.", "The crystal lies 47 meV per atom above another structure of this formula, one from the Materials Project in space group P4_332."]}, "run_times": {"this_property": ["HSE06 single point with band energies (13 atoms, 64 k-points, bands at 1 k-point): 21 s on 16 vCPUs (AMD EPYC).", "r²SCAN single point with independent-particle optics, 2 runs (13 atoms, 126 k-points): 16 s (1 k-point for the optics, 35 empty bands) and 3.6 min (50 empty bands) on 4 vCPUs (AMD EPYC).", "Together these used 21 vCPU-minutes."]}}